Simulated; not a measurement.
{"formula": "Ti2IrPd2PtAl2", "space_group": "P-4m2", "property": "orbital make-up of the electronic states", "method": {"name": "r²SCAN, with Löwdin's projections of the states", "program": "our DFT code", "known_error": "In our tests on 61 crystals, our DFT code and VASP agreed within 0.05 eV on a centre and 1 point on a share nine times in ten, but another choice of orbitals often changes a share by 10 to 60% of itself, and typically moves a centre by 0.1 eV, or by 0.3 for an early metal's d and 0.7 for a metal's p."}, "notes": ["Our DFT code projects the states on free atoms' orbitals, made orthogonal by Löwdin's method, and our own script averages over energy, so counts and shares are approximate.", "A shell's centre is the mean energy of the middle 80% of its filled states, over all its element's atoms, and its marks are the means around their 10% and 90% points. Its count includes its share of the bonds, so a formally empty shell has one too.", "Energies are from the Fermi level, and states are counted down to −12 eV, or −17 for Ti 3d and Al 3p. A shell may have gaps between its marks, so its centre is a mean and needn't be a level. Weight in a distant band can pull a mark far out, and the centre too.", "Densities of states are of both spins, and are converged to about 5%, except beside narrow peaks and in dips. Those at the Fermi level are averaged over about 0.1 eV, so beside a steep edge they take in its tail.", "The rest of the states lies in shells that aren't named, such as most elements' outer s, or in no orbital, as between the atoms. Most metals' empty p shells aren't projected on, so their neighbours' counts and shares take in part of that weight.", "These states are calculated without spin–orbit coupling, which would split Ir 5d and Pt 5d."], "values": {"filled_shells": {"Ti 3d": {"electrons_per_atom": 2.8, "centre_eV": -2.87, "lower_mark_eV": -5.8, "upper_mark_eV": -0.3}, "Ir 5d": {"electrons_per_atom": 8.1, "centre_eV": -3.56, "lower_mark_eV": -5.4, "upper_mark_eV": -1.9}, "Pd 4d": {"electrons_per_atom": 9.3, "centre_eV": -4.04, "lower_mark_eV": -5.7, "upper_mark_eV": -2.0}, "Pt 5d": {"electrons_per_atom": 9.0, "centre_eV": -4.35, "lower_mark_eV": -5.9, "upper_mark_eV": -2.4}, "Al 3p": {"electrons_per_atom": 2.4, "centre_eV": -4.07, "lower_mark_eV": -6.8, "upper_mark_eV": -0.7}}, "states_at_the_fermi_level_per_eV_per_atom": 0.73, "mean_states_per_eV_per_atom_in_ranges_from_the_fermi_level": {"−1.5 to 0 eV": 0.44, "−0.3 to 0 eV": 0.61, "0 to 0.3 eV": 0.83, "0 to 1.5 eV": 1.01}, "shares_at_the_fermi_level_percent": {"Ti 3d": 42, "Pd 4d": 17, "Al 3p": 15, "Ir 5d": 11, "Pt 5d": 6, "the rest": 8}, "states_at_the_fermi_level_per_eV_per_atom_of_its_element": {"Ti 3d": 1.23, "Ir 5d": 0.65, "Pd 4d": 0.5, "Pt 5d": 0.34, "Al 3p": 0.43}}, "structure": {"cell": {"a": 4.405, "c": 6.107}, "sites": [["Ti", "2g", 0, 0.5, 0.2455], ["Ir", "1a", 0, 0, 0], ["Pd", "1b", 0.5, 0.5, 0], ["Pd", "1d", 0, 0, 0.5], ["Pt", "1c", 0.5, 0.5, 0.5], ["Al", "2g", 0, 0.5, 0.7503]], "relaxed_in": "r²SCAN", "starting_structure": "a calculated one from the Open Quantum Materials Database"}, "ground_state": {"method": "r²SCAN", "program": "our DFT code", "energy_above_hull_meV_per_atom": 38, "magnetic_order": "none"}, "notes_on_the_results": {"notes": ["Within 1.5 eV of the Fermi level the density of states, per eV and atom and averaged over about 0.1 eV, is highest (1.71) at +1.35 eV. Within 1.5 eV of the Fermi level it is lowest (0.11) at −1.35 eV."]}, "run_times": {"this_property": ["Our DFT code, r²SCAN single point with density of states (8 atoms, 384 k-points, 2,475-point k-mesh for the density of states): 20 s on 16 vCPUs (AMD EPYC)."]}}